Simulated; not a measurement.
{"formula": "Hf3Co4Si4", "space_group": "Immm", "property": "Bader charges", "method": {"name": "r²SCAN, with Bader's analysis of the density", "program": "our DFT code", "known_error": "In our tests on over 100 crystals, our DFT code's and VASP's mean charges of an element differed by 0.01 e in the median, and by about 0.3 e at most, in perchlorates, where our DFT code's match a calculation with all the electrons."}, "notes": ["Sites are numbered by element in the order of the structure's list, and are given only where an element's atoms differ by 0.05 e or more.", "A Bader charge is not an oxidation state: in a salt it's usually smaller, and in an alloy it also counts how the atoms share the space.", "Our own script averages the atoms' charges, and gives any maximum of the density on a bond between two like atoms of a non-metal or metalloid to those atoms.", "Electrons between the atoms, as in an electride, count as an atom's unless the density has a maximum there.", "The values leave out spin–orbit coupling.", "The remaining notes are on the crystal's structure and ground state.", "r²SCAN puts the magnetic metals Cr, Fe and Co too low in energy beside many of their compounds, so one that has been made can seem unstable, most of all where that element is among its competing phases.", "r²SCAN can give a metal moments that are too large, or that the real one lacks, and can choose the wrong order."], "values": {"mean_charges_e": {"Hf": 1.64, "Co": -0.6, "Si": -0.63}, "charges_of_unlike_sites_e": {"Hf1": 1.6, "Hf2": 1.66, "Si1": -1.0, "Si2": -0.25}, "mean_basin_volumes_Å3": {"Hf": 12.9, "Co": 12.8, "Si": 15.2}}, "structure": {"cell": {"a": 3.767, "b": 6.388, "c": 12.539}, "sites": [["Hf", "2a", 0, 0, 0], ["Hf", "4j", 0.5, 0, 0.3721], ["Co", "8l", 0, 0.3019, 0.3241], ["Si", "4h", 0, 0.1955, 0.5], ["Si", "4i", 0, 0, 0.2167]], "relaxed_in": "r²SCAN", "starting_structure": "a calculated one from the Alexandria database"}, "ground_state": {"method": "r²SCAN", "program": "our DFT code", "energy_above_hull_meV_per_atom": 14, "magnetic_order": "ferromagnetic"}, "run_times": {"this_property": ["Our DFT code, r²SCAN single point with Bader charges (11 atoms, 768 k-points, spin-polarised): 49 s on 16 vCPUs (AMD EPYC)."]}}